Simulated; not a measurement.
{"formula": "NaLiPr2Te4", "space_group": "P2/m", "property": "refractive index and optical absorption", "method": {"name": "r²SCAN+rVV10 by independent particles, moved to HSE06's gap, without excitons, local fields, phonons or spin–orbit coupling", "program": "our DFT code", "known_error": "We have no test with 4f electrons held in the core, and in our tests on 54 other crystals with direct gaps over 1.2 eV, it missed the refractive index measured below the gap by 3% on average."}, "notes": ["If p, d or f levels of Te form a band edge, spin–orbit coupling mixes them, which can brighten a weak or forbidden transition, though not one that parity forbids. The 4f electrons of Pr are held in the core, so every transition from or to them is missing, and the real crystal can absorb light below these onsets.", "The onsets share the error of HSE06's gap. In our tests on six semiconductors with 4f electrons in the core, HSE06's gap was narrower than the measured one, mostly an edge of absorption, by 0.35 eV on average and by up to 0.6.", "The remaining notes are on the crystal's structure and ground state.", "Pr is calculated as trivalent, with its 4f electrons held in the core, so their moment and levels are left out. Its PAW file is pslibrary's, regenerated with an added f projector that was set by agreement with VASP.", "The gap in r²SCAN+rVV10 is typically 20 to 30% too narrow, by our tests.", "With spin–orbit coupling a gap in r²SCAN+rVV10 is usually too narrow, so it needn't be nearer the real one than the gap without.", "The ground state's values with spin–orbit coupling are our DFT code's without it, plus the changes that VASP finds in r²SCAN, since our DFT code can't add it with our PAW files that hold 4f electrons in the core."], "caution": "Some of these results are doubtful; see the notes after them.", "structure": {"cell": {"a": 7.708, "b": 4.515, "c": 7.822, "beta": 109.77}, "sites": [["Na", "1a", 0, 0, 0], ["Li", "1f", 0, 0.5, 0.5], ["Pr", "1e", 0.5, 0.5, 0], ["Pr", "1g", 0.5, 0, 0.5], ["Te", "2m", 0.2447, 0, 0.745], ["Te", "2n", 0.2475, 0.5, 0.2523]], "relaxed_in": "r²SCAN+rVV10", "starting_structure": "a calculated one from the Alexandria database"}, "values": {"refractive_index_at_long_wavelengths": 2.73, "electronic_permittivity": 7.46, "refractive_index_at_589_nm": 3.21, "refractive_index_at_589_nm_by_polarisation": {"perpendicular to the bc plane": 3.02, "along b": 3.3, "along c": 3.3}, "birefringence_at_long_wavelengths": 0.146, "birefringence_at_589_nm": 0.279, "abbe_number": null, "onset_of_direct_absorption_at_1_per_μm_eV": 2.51, "onset_above_band_gap_eV": 0.98, "onset_of_direct_absorption_at_10_per_μm_eV": 2.6, "direct_absorption_at_589_nm_per_μm": 0, "efficiency_of_an_ideal_solar_cell_0.5_μm_thick_by_direct_absorption_percent": 6.9}, "ground_state": {"method": "r²SCAN+rVV10", "program": "our DFT code", "energy_above_hull_meV_per_atom": 13, "magnetic_order_without_4f_moments": "none"}, "notes_on_the_results": {"notes": ["Every transition is moved up by 0.32 eV, which makes the least direct gap 1.54 eV, as in HSE06. That is also its band gap, to within 0.02 eV.", "The transition across r²SCAN+rVV10's least direct gap, at Γ, is forbidden or nearly so: its Kane energy 2|p|²/m is under 0.01 eV. The first transition at that point whose mean Kane energy is 1 eV or more lies 1.02 eV higher.", "Direct absorption that is under 1 per μm, but can still matter in a thick piece, begins at the least direct gap of 1.54 eV.", "The polarisations' onsets lie close together: their spread, from where one reaches 1 per μm to where all do, is 0.05 eV.", "Up to 9 eV, the mean ε₂, smoothed by 0.1 eV, has peaks of 15 at 2.9 eV and 12 at 5.0 eV.", "The mean index rises by 1.0566 from 656 to 486 nm, for an Abbe number of 2.1, which doesn't count, since the crystal absorbs at or near those wavelengths.", "Sunlight (AM1.5G) offers 27.9 mA/cm² above the band gap of 1.53 eV, of which a film 500 nm thick on a mirror, with no reflection at its front, absorbs 6.2. With only the radiative loss of a perfect absorber with that gap, a film's efficiency would be 6.9%.", "Spin–orbit coupling, which is left out, narrows the least direct gap by an estimated 0.26 eV, and may move the onsets by as much.", "The remaining notes are on the crystal's structure and ground state.", "The ground state's band edges weren't searched for again with spin–orbit coupling, so its gap with that may be too wide."]}, "run_times": {"this_property": ["Our DFT code, HSE06 single point with band energies (8 atoms, 54 k-points, bands at 2 k-points): 59 s on 16 vCPUs (AMD EPYC).", "Our DFT code, r²SCAN+rVV10 single point with independent-particle optics (8 atoms, 72 k-points, 36-point k-mesh for the optics, 104 bands, k·p interpolation between the k-points): 39 s on 4 vCPUs (AMD EPYC).", "Our DFT code, r²SCAN+rVV10 single point with independent-particle optics (8 atoms, 72 k-points, 1 k-point for the optics, 24 empty bands): 17 s on 4 vCPUs (AMD EPYC).", "Together these used 19 vCPU-minutes."]}}